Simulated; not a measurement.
{"formula": "MgCu4Zn2", "space_group": "I4/mmm", "property": "Bader charges", "method": {"name": "r²SCAN, with Bader's analysis of the density", "program": "our DFT code", "known_error": "In our tests on over 100 crystals, our DFT code's and VASP's mean charges of an element differed by 0.01 e in the median, and by about 0.3 e at most, in perchlorates, where our DFT code's match a calculation with all the electrons."}, "notes": ["A Bader charge is not an oxidation state: in a salt it's usually smaller, and in an alloy it also counts how the atoms share the space.", "Our own script averages the atoms' charges, and gives any maximum of the density on a bond between two like atoms of a non-metal or metalloid to those atoms.", "Electrons between the atoms, as in an electride, count as an atom's unless the density has a maximum there."], "values": {"mean_charges_e": {"Mg": 1.6, "Cu": -0.44, "Zn": 0.07}, "mean_basin_volumes_Å3": {"Mg": 6.1, "Cu": 15.6, "Zn": 13.0}}, "structure": {"cell": {"a": 6.246, "c": 4.844}, "sites": [["Mg", "2a", 0, 0, 0], ["Cu", "8h", 0.3049, 0.3049, 0], ["Zn", "4d", 0, 0.5, 0.25]], "relaxed_in": "r²SCAN", "starting_structure": "a calculated one from the Alexandria database"}, "ground_state": {"method": "r²SCAN", "program": "our DFT code", "energy_above_hull_meV_per_atom": 83, "magnetic_order": "none"}, "run_times": {"this_property": ["Our DFT code, r²SCAN single point with Bader charges (7 atoms, 10×10×10 k-mesh): 23 s on 4 vCPUs (Intel Xeon)."]}}